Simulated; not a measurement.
{"formula": "Sr2MnF6", "space_group": "P4_2/mnm", "property": "orbital make-up of the electronic states", "method": {"name": "r²SCAN+U (U = 1.7 eV on Mn), with Löwdin's projections of the states", "program": "our DFT code", "known_error": "In our tests on eleven compounds of Cr to Ni, VASP's U, which acts on other orbitals than our DFT code's, gave the d states 1 to 9 points more of the valence edge, in one made the lowest empty state another band's, and moved the d states' centre up by up to 0.4 eV and the anion's p down by up to 0.6 in the five where those were compared, while another choice of orbitals often changes a share by 10 to 60% of itself."}, "notes": ["Our DFT code projects the states on free atoms' orbitals, made orthogonal by Löwdin's method, and our own script averages over energy, so counts and shares are approximate.", "A shell's centre is the mean energy of the middle 80% of its filled states, over all its element's atoms, and its marks are the means around their 10% and 90% points. Its count includes its share of the bonds, so a formally empty shell has one too.", "What a shell has below the lowest energy that is counted, as in the 2s bands of N, O and F, is left out, so its count can be short.", "Energies are from the valence-band top, and states are counted down to −12 eV. A shell may have gaps between its marks, so its centre is a mean and needn't be a level. Weight in a distant band can pull a mark far out, and the centre too.", "The U lowers the filled states of the shell that it acts on and raises the empty ones, so these figures depend on its size.", "The shares of the highest filled and the lowest empty state are means over any states that are degenerate with them. Those within 0.3 eV can differ, since a flatter band nearby can outweigh that state.", "The empty d shell of Sr is projected on for the shares, and not for the counts.", "The d shell of Sr is wide enough to take in part of the neighbours' states, so its weight in the filled states can be too high.", "The remaining notes are on the crystal's structure and ground state.", "In our tests on five chlorides and bromides, the gap in r²SCAN with a U was up to 1.5 eV too narrow. We have tested no fluoride, whose gap may be several eV too narrow.", "r²SCAN+U can choose the wrong magnetic order, or give one to a crystal that really has none."], "caution": "Some of these results are doubtful; see the notes after them.", "values": {"filled_shells": {"Mn 3d": {"electrons_per_atom": 5.1, "centre_eV": -1.58, "lower_mark_eV": -4.6, "upper_mark_eV": -0.1}, "F 2p": {"electrons_per_atom": 5.8, "centre_eV": -3.79, "lower_mark_eV": -4.7, "upper_mark_eV": -3.0}}, "shares_within_0.3_eV_of_the_valence_band_top_percent": {"Mn 3d": 70, "F 2p": 26, "Sr 4d": 1, "the rest": 2}, "shares_within_0.3_eV_of_the_conduction_band_bottom_percent": {"Sr 4d": 3, "F 2p": 2, "the rest": 95}, "shares_of_the_highest_filled_state_percent": {"Mn 3d": 69, "F 2p": 28, "Sr 4d": 1, "the rest": 2}, "shares_of_the_lowest_empty_state_percent": {"Sr 4d": 2, "F 2p": 1, "the rest": 97}, "other_spins_edge_below_the_valence_band_top_eV": 2.87, "other_spins_edge_above_the_conduction_band_bottom_eV": 0.27, "top_and_bottom_have_opposite_spins": false}, "structure": {"cell": {"a": 5.299, "c": 10.972}, "sites": [["Sr", "4e", 0, 0, 0.3345], ["Mn", "2a", 0, 0, 0], ["F", "4f", 0.2849, 0.2849, 0], ["F", "8j", 0.318, 0.318, 0.3485]], "relaxed_in": "r²SCAN+U (U = 1.7 eV on Mn)", "starting_structure": "a calculated one from the Alexandria database"}, "ground_state": {"method": "r²SCAN+U", "program": "our DFT code", "energy_above_hull_meV_per_atom": 104, "magnetic_order": "ferromagnetic", "kind_of_order_is_decided_in_this_method": false}, "notes_on_the_results": {"notes": ["The rest of the states lies in shells that aren't named, such as most elements' outer s, or in no orbital, as between the atoms. At the conduction-band bottom it is so large that the named shells are a poor description. Most metals' empty p shells aren't projected on, so their neighbours' counts and shares take in part of that weight.", "The remaining notes are on the crystal's structure and ground state.", "The magnetic order is undecided, since the lowest states are too close to rank with confidence.", "The gap depends on the order: in r²SCAN+U and on the same k-points, another state, with opposed spins and no net moment, has a gap that is 0.18 eV wider."]}, "run_times": {"this_property": ["Our DFT code, r²SCAN+U single point with density of states, 2 runs (18 atoms, 75 k-points, 605-point k-mesh for the density of states, spin-polarised): 29 to 33 s each on 16 vCPUs (AMD EPYC).", "Of these, the runs added for the analysis of the shells (methods run: r²SCAN+U) used 7.7 vCPU-minutes.", "Of these, the runs added for the analysis of the band edges (methods run: r²SCAN+U) used 8.8 vCPU-minutes.", "A calculation may also rest on runs that weren't added for it."]}}